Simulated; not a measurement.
{"reaction": "[GeF₂(OH)₂(H₂O)₂] + HF ⇌ [GeF₃(OH)(H₂O)₂] + H₂O", "what": "Exchange of hydroxide, oxide or water for HF, to give Ge(IV) with 3 × fluoride, at a net charge of 0", "ligand": {"name": "fluoride", "as_a_neutral_molecule": "HF", "SMILES_without_its_movable_protons,_and_with_its_donors_numbered": "[F-:1]"}, "about": "An equilibrium in water at 25 °C and infinite dilution, of the sort that decides what wet etches, cleans and polishes dissolve and keep in solution. A complex here has one central atom, and is given in its lowest form found, with whatever number of bound waters that has. Ions and ligands are crossed to fill series, so many of these species would really precipitate, polymerise or react further, or form too slowly to be seen, and none of that is considered.", "series": ["Exchange of hydroxide, oxide or water for HF, to give M(IV) with 3 × fluoride, at a net charge of 0", "Exchange of hydroxide, oxide or water for L, with a charge of 0, to give Ge(IV) with 3 × L, at a net charge of 0", "Exchange of hydroxide, oxide or water for HF, to give Ge(IV) with n × fluoride, at a net charge of 0", "Exchange of hydroxide, oxide or water for HF, to give Ge(IV) with 3 × fluoride, at a net charge of q"], "method": {"solvent": "There are two models of the water, both inside a continuum. The fuller one gives each solute 12 explicit outer waters, beyond any that are bound to its centre. The other has no outer waters. The continuum has no hydrogen bonds, and hydrates small or highly charged ions too weakly, so without outer waters a reaction that neutralises charge is often too favourable by many powers of ten.", "structures": "The learned potential OrbMol-v2, with a cheap continuum and corrections from DFT, searched the number of bound waters, the donors, the protons' places, the shape and the conformation. The lowest forms were then relaxed in B3LYP-D4 by PySCF, in C-PCM water with SMD's radii, with def2-SVP on H to F, def2-TZVP on heavier atoms (less the main groups' f functions), and diffuse functions on N, chalcogens and halogens. They were ranked by their free energy in ωB97M-V, the main method, less 8 kJ/mol for each bound water, which is our estimate of its gain from outer waters. The lowest was given outer waters, as were any close second and any likely form with one or two more bound waters, which may last only among outer ones. The lowest of those was then taken, by that method and the potential's vibrations, or by DFT's own where those were in doubt. It's used in every method. The model with no outer waters uses the form from which that cluster was begun, which needn't be its own lowest. Except under its clusters, a species is described below as it is with no outer waters.", "outer_waters": "The learned potential searched about 250 arrangements of the outer waters on that form, and B3LYP-D4 relaxed the whole of the likeliest cluster in which the solute keeps its protons and ligands. Its vibrations are from one-sided differences of DFT's forces, less the potential's estimate of their anharmonic error. A solute X has the chemical potential of X(H₂O)₁₂, less that of (H₂O)₁₂ at a twelfth of the liquid's concentration. One minimum so stands for the liquid's many arrangements. Bound waters may come off as it relaxes, which leaves more than 12 outer ones, and those further ones are subtracted at water's own chemical potential. The solute's conformation isn't searched again among the waters, so it may keep an inner hydrogen bond that they would really open. A free ligand, or an ion with only water's ligands, usually has the mean of two or three independent searches. Any CCSD(T) value with outer waters is ωB97M-V's, plus what CCSD(T) changes in the reaction without them, in which each proton is for this counted as H₃O⁺ less H₂O. There is none if a species has another form among the waters.", "free_energies": "All methods share the terms for nuclear motion: a rigid rotor with B3LYP-D4's unscaled harmonic vibrations, from differences of its forces, with Grimme's free-rotor entropy for modes under about 100 cm⁻¹. Small imaginary wavenumbers, which waters' nearly free turns often give, count as real. The terms include the spin's multiplicity and the symmetry number, which for a complex and its clusters is that of its donors on the nearest ideal polyhedron, halved if it's chiral and its ligand isn't. A linear complex has the whole molecule's, if that is larger. Other forms, conformers and orbital degeneracy aren't counted. Solutes are at 1 mol/L, and water is the pure liquid.", "energies": "Final energies are single points by PySCF, in the def2-TZVPD basis with density fitting, in SMD's continuum of water at 25 °C, with SMD18's radii for Br and I and at least 2 Å for each metal. Elements past Kr have def2's scalar-relativistic core potentials, and there is no other relativity, no spin–orbit coupling and no counterpoise correction. The second continuum is C-PCM, with 1.2 times the van der Waals radii (1.32 Å for H, and at least 2.4 Å for metals) and no surface tensions. The values in a vacuum are on the same structures. There most ions with two or more negative charges don't bind their last electrons, which only the basis holds in. CCSD(T) is a composite estimate of its basis limit in a vacuum, with ωB97M-V's solvation energy added: Hartree–Fock in quadruple zeta, MP2's correlation extrapolated from triple and quadruple zeta (both by PySCF), and Psi4's DLPNO-CCSD(T) less its local MP2 in triple zeta, with its normal cut-offs, but for a tight one on pairs and looser ones on triples. The bases are jun-cc-pV(n+d)Z for H, B to F and Al to Cl, cc-pwCVnZ for the d block, and aug-cc-pwCVnZ less its highest diffuse shell for the heavier p block, with core potentials from Cu on. The d block's outer cores and the heavier p block's d shells are correlated, and other cores are frozen. On 14 small reactions of ours, the local approximation was 0.014 eV (0.6% of their mean size) from canonical CCSD(T) on average, and at most 0.04 eV (3%), and bound every complex a little too weakly.", "water": "With outer waters, a water molecule's chemical potential is the step from (H₂O)₁₂ to (H₂O)₁₃, by the means of about 16 searches of each. Without them, it's that of one molecule in the continuum, at 55.34 mol/L.", "properties": "Charges, spins and Wiberg's bond orders are of ωB97M-V's orbitals in SMD, in intrinsic atomic orbitals that are built on the free atoms' Hartree–Fock orbitals. The frontier levels are that calculation's too, where the lowest empty one is often a diffuse state, and the dipole is about the centre of mass.", "tests": "Of 464 species that were searched again with twice the starts, 13 came out over 14 kJ/mol lower with outer waters, which is 2.5 powers of ten in a constant, and 13 as much higher. The largest fall was 25 kJ/mol. Of 925 searches of outer waters on ions that had several, 1 ended over 25 kJ/mol above their middle one, or the lower of two. Such a stray is left out, but wouldn't be noticed in a complex with a ligand, which nearly always has only one. In 189 reactions with no outer waters, ωB97M-V/def2-QZVPPD was 2.9 kJ/mol from the main method on average (4.2% of their free energies' mean size). In 189 reactions with no outer waters, ωB97M-V by Psi4 was 0.9 kJ/mol from the main method on average (1.3% of their free energies' mean size).", "runs": "The runs below include those on rival forms, whose warnings needn't apply to the forms that are used."}, "results": [{"model": "with 12 outer waters", "equation": "[GeF₂(OH)₂(H₂O)₂] + HF ⇌ [GeF₃(OH)(H₂O)₂] + H₂O", "known_error": "We found too few measured constants of this sort to check it. As a rough guide, this is the check of our binding constants. Against 553 binding constants that were measured, or follow from measured constants, ωB97M-V's values with 12 outer waters were 2.5 powers of ten off on average (50% of their mean size), with a mean error of +1.8.", "scatter": "Independent searches of one solute's outer waters scatter by about 6 kJ/mol, which here is a standard deviation of about 1.5 in the value.", "log₁₀ K of exchange": {"ωB97M-V": 5.6, "PBE0-D3(BJ)": 5.8, "r²SCAN-D4": 4.8, "CCSD(T)": 5.3}, "agreement": "The 4 methods agree in sign, and span 1.0, or 18% of ωB97M-V's value. They share the structures and the model of the water, whose errors aren't in that spread."}, {"model": "with no outer waters", "equation": "[GeF₂(OH)₂(H₂O)₂] + HF ⇌ [GeF₃(OH)(H₂O)₂] + H₂O", "known_error": "We found too few measured constants of this sort to check it. As a rough guide, this is the check of our binding constants. Against 553 binding constants that were measured, or follow from measured constants, ωB97M-V's values with no outer waters were 9.3 powers of ten off on average (185% of their mean size), with a mean error of +9.3.", "log₁₀ K of exchange": {"ωB97M-V": 6.3, "PBE0-D3(BJ)": 6.2, "r²SCAN-D4": 6.9, "LC-ωPBE-D3(BJ)": 6.5, "CCSD(T)": 6.0}, "agreement": "The 5 methods agree in sign, and span 0.9, or 14% of ωB97M-V's value. They share the structures and the model of the water, whose errors aren't in that spread.", "in_another_continuum": {"ωB97M-V in C-PCM": 5.3}}], "free_energy's_parts_kJ_per_mol": {"ωB97M-V energy in a vacuum": -11.0, "ωB97M-V SMD solvation": -35.5, "B3LYP-D4 nuclear motion, with spin and symmetry": 10.4, "total with no outer waters": -36.1, "ωB97M-V change to the model with outer waters": 4.3, "total with 12 outer waters": -31.7}, "species": [{"species": "[GeF₂(OH)₂(H₂O)₂]", "spin": "singlet", "coordination_number": 6, "shape": "octahedral", "opposite_each_other": ["F and H₂O", "F and H₂O", "OH and OH"], "bonds_to_the_centre": [{"donor": "F", "B3LYP-D4_lengths_Å": [1.814, 1.814], "ωB97M-V_bond_orders": [0.54, 0.54]}, {"donor": "OH", "B3LYP-D4_lengths_Å": [1.814, 1.814], "ωB97M-V_bond_orders": [0.7, 0.7]}, {"donor": "H₂O", "B3LYP-D4_lengths_Å": [2.102, 2.103], "ωB97M-V_bond_orders": [0.32, 0.32]}], "ωB97M-V_charges_e": {"Ge": 1.79, "F, on average": -0.62, "OH, on average": -0.49, "H₂O, on average": 0.22}, "most_positive_proton": {"on": "O", "ωB97M-V_charge_e": 0.445, "B3LYP-D4_bond_length_Å": 0.973}, "ωB97M-V_levels_eV": {"highest filled": -11.369, "lowest empty": 0.485}, "ωB97M-V_dipole_D": 11.53, "ωB97M-V_SMD_solvation_energy_kJ_per_mol": -153.7, "CCSD_T1_diagnostic": 0.0126, "B3LYP-D4_zero_point_energy_kJ_per_mol": 213.5, "symmetry_number": 2, "searched": {"relaxations by the learned potential": 264, "constitutions ranked by DFT": 10, "forms that DFT began to relax": 8}, "other_forms": [{"form": "[GeF₂(OH)₂(H₂O)]", "spin": "singlet", "shape": "trigonal bipyramidal", "donors": {"F": 2, "OH": 2, "H₂O": 1}, "free_energy_above_it_with_no_outer_waters_kJ_per_mol": {"ωB97M-V": -16.9, "PBE0-D3(BJ)": -21.7, "r²SCAN-D4": -14.3, "LC-ωPBE-D3(BJ)": -22.3}}, {"form": "[GeF₂(OH)₂]", "spin": "singlet", "shape": "tetrahedral", "donors": {"F": 2, "OH": 2}, "free_energy_above_it_with_no_outer_waters_kJ_per_mol": {"ωB97M-V": -13.9, "PBE0-D3(BJ)": -23.0, "r²SCAN-D4": -7.5, "LC-ωPBE-D3(BJ)": -23.7}}], "forms_compared_with_outer_waters": {"about": "Each is from its own search, and as DFT left it. Their free energies are by ωB97M-V and the learned potential's vibrations, and are unsure by about 10 kJ/mol. ", "forms": [{"form": "[GeF₂(OH)₂(H₂O)₂]", "spin": "singlet", "shape": "octahedral", "donors": {"F": 2, "OH": 2, "H₂O": 2}, "free_energy_kJ_per_mol": 0}, {"form": "[GeF₂(OH)₂(H₂O)]", "spin": "singlet", "shape": "trigonal bipyramidal", "donors": {"F": 2, "OH": 2, "H₂O": 1}, "free_energy_kJ_per_mol": 10}]}, "its_clusters_with_outer_waters": [{"hydrogen_bonds_given_to_the_outer_waters": 5, "hydrogen_bonds_taken_from_them": 5, "ωB97M-V_charge_on_them_e": 0.15, "B3LYP-D4_bonds_to_the_centre_Å": {"F": [1.856, 1.856], "OH": [1.834, 1.841], "H₂O": [1.963, 1.979]}, "ωB97M-V_chemical_potential_less_that_with_no_outer_waters_kJ_per_mol": -16.5}]}, {"species": "HF", "spin": "singlet", "most_positive_proton": {"on": "F", "ωB97M-V_charge_e": 0.511, "B3LYP-D4_bond_length_Å": 0.936}, "ωB97M-V_most_negative_donor's_charge_e": -0.51, "ωB97M-V_levels_eV": {"highest filled": -14.327, "lowest empty": 2.126}, "ωB97M-V_dipole_D": 2.17, "ωB97M-V_SMD_solvation_energy_kJ_per_mol": -17.9, "CCSD_T1_diagnostic": 0.01, "B3LYP-D4_zero_point_energy_kJ_per_mol": 23.4, "symmetry_number": 1, "searched": {"relaxations by the learned potential": 88, "constitutions ranked by DFT": 1, "forms that DFT began to relax": 1}, "its_clusters_with_outer_waters": [{"hydrogen_bonds_given_to_the_outer_waters": 1, "hydrogen_bonds_taken_from_them": 2, "ωB97M-V_charge_on_them_e": 0.17, "ωB97M-V_chemical_potential_less_that_with_no_outer_waters_kJ_per_mol": -12.1}, {"hydrogen_bonds_given_to_the_outer_waters": 1, "hydrogen_bonds_taken_from_them": 1, "ωB97M-V_charge_on_them_e": 0.16, "ωB97M-V_chemical_potential_less_that_with_no_outer_waters_kJ_per_mol": -9.1}, {"hydrogen_bonds_given_to_the_outer_waters": 1, "hydrogen_bonds_taken_from_them": 2, "ωB97M-V_charge_on_them_e": 0.17, "ωB97M-V_chemical_potential_less_that_with_no_outer_waters_kJ_per_mol": -8.6}]}, {"species": "[GeF₃(OH)(H₂O)₂]", "spin": "singlet", "coordination_number": 6, "shape": "octahedral", "opposite_each_other": ["F and F", "F and H₂O", "H₂O and OH"], "bonds_to_the_centre": [{"donor": "F", "B3LYP-D4_lengths_Å": [1.79, 1.804, 1.805], "ωB97M-V_bond_orders": [0.57, 0.54, 0.54]}, {"donor": "OH", "B3LYP-D4_lengths_Å": [1.801], "ωB97M-V_bond_orders": [0.72]}, {"donor": "H₂O", "B3LYP-D4_lengths_Å": [2.063, 2.072], "ωB97M-V_bond_orders": [0.35, 0.35]}], "ωB97M-V_charges_e": {"Ge": 1.84, "F, on average": -0.61, "OH": -0.49, "H₂O, on average": 0.24}, "most_positive_proton": {"on": "O", "ωB97M-V_charge_e": 0.453, "B3LYP-D4_bond_length_Å": 0.975}, "ωB97M-V_levels_eV": {"highest filled": -11.411, "lowest empty": 0.455}, "ωB97M-V_dipole_D": 14.23, "ωB97M-V_SMD_solvation_energy_kJ_per_mol": -176.3, "CCSD_T1_diagnostic": 0.0128, "B3LYP-D4_zero_point_energy_kJ_per_mol": 185.3, "symmetry_number": 1, "searched": {"relaxations by the learned potential": 352, "constitutions ranked by DFT": 9, "forms that DFT began to relax": 15}, "other_forms": [{"form": "[GeF₃(OH)(H₂O)]", "spin": "singlet", "shape": "trigonal bipyramidal", "donors": {"F": 3, "H₂O": 1, "OH": 1}, "free_energy_above_it_with_no_outer_waters_kJ_per_mol": {"ωB97M-V": 3.8, "PBE0-D3(BJ)": -1.1, "r²SCAN-D4": 7.0, "LC-ωPBE-D3(BJ)": -0.8}}], "B3LYP-D4_harmonic_wavenumbers_cm⁻¹": "121 128 160 170 175 188 235 239 256 270 277 291 325 348 513 526 570 601 611 654 708 750 935 1567 1575 3702 3713 3778 3788 3802", "B3LYP-D4_atoms_Å": "Ge 0.000 0.000 0.000; F -1.702 0.090 -0.591; F 1.454 -0.506 0.942; F 0.679 -0.495 -1.580; O 0.420 1.741 -0.185; O -0.839 0.333 1.855; O -0.510 -1.987 0.287; H 0.088 2.270 0.556; H -1.783 0.101 1.932; H -0.380 -0.102 2.596; H -0.053 -2.415 1.033; H -1.462 -2.155 0.405", "its_clusters_with_outer_waters": [{"hydrogen_bonds_given_to_the_outer_waters": 4, "hydrogen_bonds_taken_from_them": 3, "ωB97M-V_charge_on_them_e": 0.3, "B3LYP-D4_bonds_to_the_centre_Å": {"F": [1.811, 1.832, 1.835], "OH": [1.836], "H₂O": [1.962, 1.963]}, "ωB97M-V_chemical_potential_less_that_with_no_outer_waters_kJ_per_mol": -31.1}], "the_first_cluster's_B3LYP-D4_atoms_Å": "Ge 0.000 0.000 0.000; F -1.415 0.323 -1.118; F 1.246 -0.469 1.263; F 0.767 -1.078 -1.238; O 0.965 1.453 -0.571; O -0.909 1.098 1.349; O -1.045 -1.546 0.611; H 1.094 2.069 0.166; H -1.923 1.158 1.273; H -0.685 0.966 2.327; H -0.983 -1.806 1.594; H -2.036 -1.466 0.417; O 1.387 -1.153 3.845; H 2.232 -1.392 4.254; H 1.572 -0.962 2.901; O -1.048 -2.312 3.095; H -0.188 -2.056 3.494; H -1.710 -1.751 3.556; O 0.355 3.251 -2.545; H 0.669 4.100 -2.201; H 0.592 2.588 -1.847; O -3.488 1.268 1.180; H -3.883 1.380 2.080; H -3.728 2.074 0.651; O -4.393 1.443 3.734; H -5.344 1.402 3.912; H -4.070 2.298 4.133; O -3.408 3.718 4.777; H -2.420 3.636 4.832; H -3.566 4.474 4.191; O -3.625 -1.271 0.230; H -4.125 -1.815 0.858; H -3.709 -0.341 0.561; O -2.728 -0.559 4.500; H -3.413 0.115 4.258; H -2.898 -0.790 5.425; O -2.326 2.583 -2.345; H -2.098 1.722 -1.938; H -1.439 2.997 -2.465; O -0.699 3.408 4.910; H -0.534 2.480 4.609; H -0.369 3.444 5.821; O -3.927 3.471 -0.343; H -4.821 3.555 -0.707; H -3.351 3.232 -1.117; O -0.470 0.877 3.924; H -1.269 0.375 4.226; H 0.282 0.260 4.070"}], "run_times": ["a search by a learned potential (OrbMol-v2, with a cheap continuum), with single points by B3LYP-D4 in C-PCM water in PySCF, 4 runs (2 to 13 atoms): 18 to 105 s each on 8 vCPUs (AMD EPYC).", "relaxation of the likeliest forms by B3LYP-D4 in C-PCM water, in PySCF, 4 runs (12 to 13 atoms): 73 to 307 s each on 8 vCPUs (AMD EPYC, Intel Xeon).", "a search by a learned potential (OrbMol-v2, with a cheap continuum), with single points and forces by B3LYP-D4 in C-PCM water in PySCF, 2 runs (12 to 13 atoms): 132 to 139 s each on 8 vCPUs (AMD EPYC, Intel Xeon).", "relaxation of the likeliest forms by B3LYP-D4 in C-PCM water, in PySCF, 2 runs (2 to 3 atoms): 16 to 17 s each on 4 vCPUs (AMD EPYC).", "vibrations by B3LYP-D4 in C-PCM water, in PySCF, 6 runs (2 to 12 atoms): 5 to 311 s each on 4 vCPUs (AMD EPYC, Intel Xeon).", "def2-TZVPD single points in PySCF, in four functionals in SMD water, and in ωB97M-V also in C-PCM and a vacuum, 14 runs (2 to 13 atoms): 9 to 262 s each on 4 vCPUs (AMD EPYC, Intel Xeon).", "vibrations by B3LYP-D4 in C-PCM water, in PySCF (13 atoms): 135 s on 16 vCPUs (Intel Xeon).", "a search of outer waters by a learned potential (OrbMol-v2, with a cheap continuum), 6 runs (38 to 49 atoms): 374 to 1,058 s each on 32 vCPUs (AMD EPYC, Intel Xeon).", "relaxation with outer waters by B3LYP-D4 in C-PCM water, in PySCF, 6 runs (38 to 49 atoms): 313 to 958 s each on 16 vCPUs (AMD EPYC, Intel Xeon).", "def2-TZVPD single points in PySCF, in three functionals in SMD water, 3 runs (46 to 49 atoms): 762 to 1,012 s each on 16 vCPUs (AMD EPYC).", "vibrations with outer waters by B3LYP-D4 in C-PCM water, in PySCF, 7 runs (38 to 49 atoms): 856 to 1,492 s each on 32 vCPUs (AMD EPYC, Intel Xeon).", "def2-TZVPD single points in PySCF, in three functionals in SMD water, 3 runs (38 atoms): 551 to 857 s each on 8 vCPUs (AMD EPYC, Intel Xeon)."]}